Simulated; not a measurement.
{"property": "XPS core-level shifts at a defect", "host": "monoclinic HfO₂", "formula": "HfO2", "space_group": "P2_1/c", "defect": "Sn on a site of Hf next to an interstitial H", "symbol": "Sn_Hf–H_i(-1)", "charge": -1, "series": ["Core-level shifts of Sn in monoclinic HfO₂", "Core-level shifts of the host's atoms around a guest on a site of Hf next to an interstitial H in monoclinic HfO₂"], "method": "Every value is calculated by DFT, and not measured, in the plane-wave PAW program VASP 6.6.1. The cell has 144 sites, on a lattice from r²SCAN in our DFT code, with one mean-value k-point, a cutoff of 410 eV and the PAW files H, Hf_sv_GW, O and Sn_d. The start is the lowest state of this charge in an earlier search of many sites, shapes and spins, in r²SCAN and HSE06. Its relaxation is in the meta-GGA r²SCAN, as a closed shell. That state's bonds, charges and core levels are used to choose at most three atoms, within 5.5 Å of the defect. On that structure, r²SCAN, the screened hybrid HSE06 and the GGA PBEsol give each one's binding energy as the difference of two total energies (ΔSCF), without and with a whole core hole. Its electron leaves the cell, the valence electrons relax, and the atoms and the other core electrons are held. The hole has no spin, and there is no spin–orbit coupling. Such an energy holds a constant of the PAW file, so only its shift is given, from a reference in the same supercell. Our own code aligns each cell with the perfect one by its far atoms' core levels, and takes out the potential of a charged defect's images, as Kumagai and Oba's point charges (Phys. Rev. B 89, 195205) in the crystal's calculated static permittivity. Bader charges are from critic2, with the smooth valence density summed in the whole density's basins, so they can differ from all-electron ones. The warm-ups start from neutral atoms' density, which in a charged cell draws a harmless warning from VASP's mixer (BRMIX).", "definitions": "A positive shift is to a higher binding energy. It's that between two peaks of one sample, with one Fermi level, in the limit of few defects. A defect that moves the Fermi level also moves all the peaks together, which isn't counted. A charged defect's own potential is counted, with no screening by free carriers or by a nearby defect of the other sign. The initial-state part is from the Kohn–Sham core level in the ground state, and the screening part is the rest, which is negative where the electrons screen the hole better than at the reference. The final state is the one that an SCF with a closed shell reached, and there are no satellites, widths or intensities. Few atoms lie beside a dilute defect, so a shift doesn't show that its peak could be seen. A small v is a vacancy.", "lab_check": "This method missed its lab check, whose mark was a mean miss of 25%. On 36 shifts of a host's atom with one or two known bonds changed, r²SCAN's mean miss was 0.63 eV, or 56% of the measured shifts' mean size (59% in HSE06 and 52% in PBEsol). Of the 34 that were measured at 0.3 eV or more, it gave 33 the right sign and 1 almost no shift, but it gave the smaller shift of Si–H in silicon the wrong sign. All are lines of O, C, Si, Ge or As, so no metal's line was checked, and none was measured at a lone defect in a bulk crystal. They are of the same bond at a surface, at an interface or in a film, where its strain, screening and charge differ. Our shift was too large in 13 of the 14 where our defect was charged (mostly O–H), and too small in 15 of the 22 where it was neutral. On 6 shifts between two forms of a guest, mostly in heavily doped or implanted samples, r²SCAN's mean miss was 2.55 eV (89%), with every sign right. Most of that miss is from two shifts in SiO₂ between forms of opposite charge, which it made about 2.5 times too large.", "known_error": "In our tests in r²SCAN, a cell about twice as large moved 35 shifts at 16 charged defects by a mean 0.02 eV (1.5% of their mean size) and at most 0.08, and 12 shifts at 6 neutral ones by a mean 0.04 eV (6%) and at most 0.15, at a deep defect in silicon. A cutoff of 600 eV with harder PAW files for the light elements moved 20 shifts by a mean 0.01 eV (0.7%). Like atoms' core levels in the perfect cells differ by up to 0.04 eV, and mostly by under 0.01, so a shift of under 0.1 eV means little. Searching 61 defects again, with three times the random moves, found a lower state at 7 of their 183 stable charges (4%).", "notes": ["H has no core level.", "In our tests on a few gas molecules, this PAW file for Hf, with its frozen core, made Hf 4f shifts from the HfO₂ molecule's line about 0.3 eV (19%) larger than all-electron ΔSCF's in PySCF."], "lines": [{"line": "Sn 3d", "atom": "Sn2", "which": "the defect's own Sn", "neighbours_in_r²SCAN": "7 O at 2.01 to 2.40 Å", "Bader_charge_in_r²SCAN_e": 2.55, "against": "the line of Sn_Hf(0) in the same crystal", "shift_eV": {"r²SCAN": -0.36, "HSE06": -0.35, "PBEsol": -0.37}, "agreement_between_methods": "The three methods agree on the sign. They span 0.02 eV, or 6% of their mean size.", "parts_in_r²SCAN_eV": {"initial_state": -0.31, "screening": -0.05}, "alignment_and_images_included_in_r²SCAN_eV": -0.16, "reference_sites_in_r²SCAN": [{"neighbours": "7 O at 2.04 to 2.39 Å", "Bader_charge_e": 2.56}]}, {"line": "O 1s", "atom": "O10", "which": "the O whose bonds the defect changes most, or one of several such, which is on or near a site of its own, 2.1 Å from the nearest part of the defect", "neighbours_in_r²SCAN": "2 Hf at 2.04 to 2.08 Å and 1 Sn at 2.15 Å", "Bader_charge_in_r²SCAN_e": -1.3, "against": "the line of O on the same kind of site in the perfect crystal", "shift_eV": {"r²SCAN": -0.41, "HSE06": -0.43, "PBEsol": -0.42}, "shift_from_the_mean_line_of_all_its_sites_eV": {"r²SCAN": -0.65, "HSE06": -0.69, "PBEsol": -0.65}, "agreement_between_methods": "The three methods agree on the sign. They span 0.02 eV, or 5% of their mean size.", "parts_in_r²SCAN_eV": {"initial_state": -0.34, "screening": -0.07}, "alignment_and_images_included_in_r²SCAN_eV": -0.14, "reference_sites_in_r²SCAN": [{"share": 0.5, "neighbours": "4 Hf at 2.14 to 2.25 Å", "Bader_charge_e": -1.35, "shift_from_the_mean_eV": 0.24}, {"is_this_atom's": true, "share": 0.5, "neighbours": "3 Hf at 2.04 to 2.14 Å", "Bader_charge_e": -1.29, "shift_from_the_mean_eV": -0.24}]}, {"line": "Hf 4f", "atom": "Hf7", "which": "the Hf whose bonds the defect changes most, or one of several such, which is on or near a site of its own, 2.1 Å from the nearest part of the defect", "neighbours_in_r²SCAN": "7 O at 2.06 to 2.31 Å and 1 H at 2.08 Å", "Bader_charge_in_r²SCAN_e": 2.6, "against": "the line of Hf in the perfect crystal", "shift_eV": {"r²SCAN": -0.47, "HSE06": -0.49, "PBEsol": -0.46}, "agreement_between_methods": "The three methods agree on the sign. They span 0.03 eV, or 6% of their mean size.", "parts_in_r²SCAN_eV": {"initial_state": -0.31, "screening": -0.16}, "alignment_and_images_included_in_r²SCAN_eV": -0.14, "reference_sites_in_r²SCAN": [{"neighbours": "7 O at 2.04 to 2.25 Å", "Bader_charge_e": 2.65}]}], "structure_in_r²SCAN": {"shape": "One H lies between the sites, with 3 Hf at 2.02 to 2.30 Å and 4 O at 2.12 to 2.31 Å. One Sn lies on a 7-fold site of Hf, with 7 O at 2.01 to 2.40 Å. Those two atoms are 4.12 Å apart.", "largest_force_eV_per_Å": 0.03, "triplet_above_the_closed_shell_at_this_structure_and_k_point_eV": 3.86, "nearest_and_most_shifted_atoms": {"columns": "atom, x, y and z (Å from the defect's middle), Bader charge (e), and initial-state shift (eV; Hf 4f, O 1s and Sn 3d) from its own site in the perfect crystal, or for one of the defect's own atoms from its reference", "rows": ["H1 1.319 -1.345 -0.833 -0.50 –", "Sn2 -1.319 1.346 0.833 +2.55 -0.31", "O3 -3.016 2.394 0.562 -1.29 +0.03", "Hf4 1.396 -3.321 -1.252 +2.59 -0.31", "O5 -2.432 -0.198 1.597 -1.30 -0.09", "O6 0.212 0.290 -0.042 -1.32 -0.08", "Hf7 0.941 -1.290 1.207 +2.60 -0.31", "O8 -0.617 2.729 2.255 -1.33 +0.07", "O9 -0.419 -2.429 -0.276 -1.34 -0.54", "O10 -2.036 0.617 -1.055 -1.30 -0.34", "O11 2.772 -2.136 -2.220 -1.28 -0.36", "O12 -0.180 2.877 -0.341 -1.35 -0.14", "Hf13 -0.760 -0.888 -1.697 +2.63 -0.23", "O14 2.084 -2.914 0.676 -1.29 -0.13", "O15 -0.084 0.204 2.540 -1.34 -0.47", "O16 0.776 0.256 -2.719 -1.35 -0.20", "O17 -0.618 -2.432 2.295 -1.35 -0.32", "Hf18 -1.276 -3.909 0.892 +2.64 -0.46"]}, "references": {"Sn_Hf(0)": "One Sn lies on a 7-fold site of Hf, with 7 O at 2.04 to 2.39 Å."}, "primitive_cell_Å": ["5.1136 0.0000 -0.0068", "0.0000 5.1816 0.0000", "-0.8647 0.0000 5.2237"], "supercell_matrix": [[-1, 2, -1], [1, 2, 1], [2, -1, -1]], "nearest_image_Å": 12.4}, "run_times": ["r²SCAN relaxation in VASP, with core levels and a triplet's single point, 2 runs (144 to 145 atoms): 490 to 1,025 s each on 16 vCPUs (AMD EPYC).", "r²SCAN relaxation of the perfect cell in VASP, with core levels and Bader charges (144 atoms): 341 s on 16 vCPUs (AMD EPYC).", "r²SCAN single point in VASP, and its Bader charges in critic2, 3 runs (144 to 145 atoms): 180 to 274 s each on 16 vCPUs (AMD EPYC).", "r²SCAN single points without a core hole and with each, in VASP, from a semilocal warm-up, 4 runs (144 to 145 atoms): 508 to 1,931 s each on 16 vCPUs (AMD EPYC).", "HSE06 single point without a core hole, in VASP, from a semilocal warm-up, 3 runs (144 to 145 atoms): 1,096 to 1,899 s each on 16 vCPUs (AMD EPYC, Intel Xeon).", "HSE06 single point with a core hole, in VASP, from a semilocal warm-up, 7 runs (144 to 145 atoms): 1,254 to 2,221 s each on 16 vCPUs (AMD EPYC, Intel Xeon).", "PBEsol single points without a core hole and with each, in VASP, from a semilocal warm-up, 4 runs (144 to 145 atoms): 199 to 623 s each on 16 vCPUs (AMD EPYC).", "PBEsol single point without a core hole, in VASP, from a semilocal warm-up (144 atoms): 222 s on 16 vCPUs (AMD EPYC)."]}